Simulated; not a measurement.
{"formula": "Sc4W2Sn3C3", "space_group": "C2/c", "property": "Bader charges", "method": {"name": "r²SCAN, with Bader's analysis of the density", "program": "our DFT code", "known_error": "In our tests on over 100 crystals, our DFT code's and VASP's mean charges of an element differed by 0.01 e in the median, and by about 0.3 e at most, in perchlorates, where our DFT code's match a calculation with all the electrons."}, "notes": ["A Bader charge is not an oxidation state: in a salt it's usually smaller, and in an alloy it also counts how the atoms share the space.", "Our own script averages the atoms' charges, and gives any maximum of the density on a bond between two like atoms of a non-metal or metalloid to those atoms.", "Electrons between the atoms, as in an electride, count as an atom's unless the density has a maximum there.", "The values leave out spin–orbit coupling."], "structure": {"cell": {"a": 9.836, "b": 5.712, "c": 14.387, "beta": 102.94}, "sites": [["Sc", "8f", 0.1117, 0.0738, 0.0876], ["Sc", "8f", 0.2162, 0.0896, 0.4123], ["W", "8f", 0.0662, 0.4104, 0.9262], ["Sn", "4e", 0, 0.8859, 0.25], ["Sn", "8f", 0.1541, 0.4315, 0.2487], ["C", "4c", 0.25, 0.25, 0], ["C", "8f", 0.0781, 0.2651, 0.5]], "relaxed_in": "r²SCAN", "starting_structure": "a calculated one from the Open Quantum Materials Database"}, "values": {"mean_charges_e": {"Sc": 1.58, "W": 0.9, "Sn": -0.79, "C": -1.91}, "mean_basin_volumes_Å3": {"Sc": 10.4, "W": 16.6, "Sn": 27.0, "C": 13.7}}, "ground_state": {"method": "r²SCAN", "program": "our DFT code", "energy_above_hull_meV_per_atom": 0, "magnetic_order": "none"}, "run_times": {"this_property": ["Our DFT code, r²SCAN single point with Bader charges (24 atoms, 243 k-points): 41 s on 16 vCPUs (AMD EPYC)."]}}